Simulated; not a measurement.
{"formula": "CuWO4", "space_group": "P-1", "property": "magnetic ground state among collinear orders", "method": {"name": "r²SCAN+U (U = 3 eV on Cu and 3 eV on W)", "program": "dft", "known_error": "It can choose the wrong order, or give one to a crystal that really has none, and on three antiferromagnets of divalent Cu in our tests, r²SCAN with a U made the strongest coupling 1.3 to 1.9 times the measured one. Its competing phases and elements may have used one too. Put on one zero, their energies agreed within 0.13 meV per atom in nine of ten, but about one magnetic run in fifty ended in another state."}, "notes": ["The moments are spins alone, and a site's is that within a sphere whose radius is about 0.4 of its atom's shortest bond.", "A label such as O1 counts that element's sites, in the structure's order.", "The values with spin–orbit coupling rest on a further run, with no atom moved and the spins started along c. All the others leave it out.", "A crystal with this formula and space group has been made, but this one began from another, predicted structure, and needn't have the same arrangement of atoms.", "In our tests on ten oxides and oxychlorides of divalent Cu, the gap in r²SCAN with a U missed measured ones by 0.4 eV on average, and was from 1.0 too narrow to 0.4 too wide."], "caution": "Some of these results are doubtful; see the notes after them.", "values": {"magnetic_order": "antiferromagnetic", "kind_of_order_is_decided_in_this_method": true, "net_moment_μB_per_formula_unit": 0.0, "site_moments_μB": {"Cu": [0.71, -0.71], "O1": [0.05, -0.05], "O2": [0.07, -0.07], "O3": [0.03, -0.03], "O4": [0.04, -0.04]}, "with_spin_orbit": {"sizes_of_spin_moments_μB": {"Cu": 0.71}}, "without_it_on_the_same_k_points": {"sizes_of_spin_moments_μB": {"Cu": 0.71}}, "list_of_orders": [{"order": "the ground state's order (spins opposed in none of the Cu–Cu pairs at 2.83 Å, none at 3.27 Å, none at 4.95 Å and all at 5.28 Å)", "energy_meV_per_magnetic_atom": -7.2}, {"order": "spins opposed in all of the Cu–Cu pairs at 2.83 Å, none at 3.27 Å, all at 4.95 Å and all at 5.28 Å", "energy_meV_per_magnetic_atom": -6.2}, {"order": "spins opposed in none of the Cu–Cu pairs at 2.83 Å, none at 3.27 Å, all at 4.95 Å and none at 5.28 Å", "energy_meV_per_magnetic_atom": -6.0}, {"order": "spins opposed in all of the Cu–Cu pairs at 2.83 Å, none at 3.27 Å, none at 4.95 Å and none at 5.28 Å", "energy_meV_per_magnetic_atom": -5.9}, {"order": "parallel spins", "energy_meV_per_magnetic_atom": 0}]}, "structure": {"cell": {"a": 5.143, "b": 5.395, "c": 5.814, "alpha": 113.99, "beta": 91.83, "gamma": 96.52}, "sites": [["Cu", "2i", 0.2357, 0.0468, 0.1524], ["W", "2i", 0.2412, 0.4572, 0.8061], ["O", "2i", 0.0847, 0.7233, 0.204], ["O", "2i", 0.1594, 0.7732, 0.7981], ["O", "2i", 0.3333, 0.2657, 0.5053], ["O", "2i", 0.4021, 0.308, 0.0281]], "relaxed_in": "r²SCAN+U (U = 3 eV on Cu and 3 eV on W)", "starting_structure": "a calculated one from the Open Quantum Materials Database"}, "ground_state": {"method": "r²SCAN+U", "program": "dft", "energy_above_hull_meV_per_atom": 47}, "notes_on_the_results": {"notes": ["By their coarse meshes of k-points, the list's energies can be several meV off.", "The crystal lies 47 meV per atom above another structure of this formula, a measured one (COD 2101692) in space group P-1 too but with its atoms arranged differently.", "Spins are parallel out to 5.14 Å, and opposed in all of the Cu–Cu pairs at 5.28 Å and in all at 5.40 Å. The spins form alternating (010) layers, 4.9 Å apart.", "This is the lowest state found from 17 collinear starts. The list's distances and energies, per Cu, are from rougher runs with fewer k-points, on the structure relaxed from parallel spins. With the full k-points, and relaxed only where that promised a gain, this state lies 7.2 meV per Cu below parallel spins. Relaxing this order promised next to no gain, so its structure is the one to which the parallel start relaxed. The list leaves out further states, from −5.4 up.", "The electrons with a U may settle in several states, and this is the lowest that a search found in this cell."]}}